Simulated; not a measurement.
{"formula": "SrZrO3", "space_group": "Pnma", "property": "barrier to an ion's migration", "of": {"ion": "O", "charge": -2, "mechanism": "vacancy", "path": "the easiest"}, "method": {"name": "r²SCAN in a supercell, on paths from nudged elastic bands in the learned potential PET-MAD", "program": "The DFT code, with UPET 0.3.1 and ASE 3.30 for the paths", "known_error": "For doubly charged ions in crystals without moments we have compared only four barriers with measurements, which plain r²SCAN missed by 0.1 to 0.3 eV, three of them too low."}, "notes": ["The barrier is the least energy, above the lowest form of one isolated vacancy, at which the hops that were found join into an endless path. The energy to make the vacancy, its binding to other defects, and zero-point motion are left out.", "The supercell has 80 atoms and repeats every 11.6 Å, with the crystal's lattice held. The vacancy is made by removing O²⁻, against a uniform background charge, so no polaron goes with it.", "The potential's own values come from structures that the learned potential PET-MAD relaxed and DFT didn't. The potential was trained on r²SCAN, and has no notion of charge.", "Within one search, any second potential only recalculates the energies, with no atom moved, and its figures aren't given here.", "An element's sites are numbered in the order in which the structure lists them.", "Fixed settings of the search for hops, unless a run says otherwise: BFGS relaxes the defect's forms to 0.015 eV/Å or for 150 steps, whichever comes first. A band starts with 5 to 9 images between its ends, and has springs of 1 eV/Å² and the improved tangent. FIRE moves it to 0.3 eV/Å or for 25 steps, and then, with its top image climbing and looser limits for the others, to 0.04 eV/Å or for 80 steps. A band that passes a resting place is split there. A top image that hasn't settled is then moved on its own, by BFGS. A hop is given up if its ends relax to other places, if over 0.12 eV/Å is left on its top image, or if an atom jumps over 2.2 Å between images. In a larger cell BFGS relaxes each form and saddle to 0.01 eV/Å or for 110 steps, with a saddle kept from moving along its band. Any band still running 120 minutes into the search is stopped, and so is any relaxation at 180 minutes.", "Fixed settings of DFT's correction of a hop: it takes up to 10 quasi-Newton steps, which start from the potential's force constants and move no atom over 0.2 Å. They end once the next is predicted to change the energy by under 0.02 eV, or 0.06 after the last that is allowed, and that change is added. A saddle whose first forces reach 0.15 eV/Å (rms) is also tested by a step off it, if any step is left.", "The remaining notes are on the crystal's structure and ground state.", "The gap in r²SCAN is typically 20 to 30% too narrow, by our tests."], "caution": "Some of these results are doubtful; see the notes after them.", "structure": {"cell": {"a": 5.84, "b": 8.209, "c": 5.793}, "sites": [["Sr", "4c", 0.0306, 0.25, 0.4933], ["Zr", "4a", 0, 0, 0], ["O", "4c", 0.4812, 0.25, 0.5745], ["O", "8d", 0.2145, 0.5393, 0.7143]], "relaxed_in": "r²SCAN", "starting_structure": "a measured one from the Crystallography Open Database"}, "values": {"barrier_eV": 0.59, "path_crosses_the_crystal": "in the bc plane", "hops_calculated_in_DFT": [{"between": "O1 and O2", "length_Å": 2.95, "direction": "along ⟨221⟩", "saddle_above_the_lowest_form_eV": 0.56}, {"between": "O2 and O2", "length_Å": 3.0, "saddle_above_the_lowest_form_eV": 0.59}, {"between": "O2 and O2", "length_Å": 2.95, "direction": "in the ac plane", "saddle_above_the_lowest_form_eV": 0.61}, {"between": "O1 and O2", "length_Å": 2.99, "saddle_above_the_lowest_form_eV": 0.62}, {"between": "O1 and O2", "length_Å": 2.94, "saddle_above_the_lowest_form_eV": 0.63}, {"between": "O1 and O2", "length_Å": 3.0, "saddle_above_the_lowest_form_eV": 0.69}], "energy_above_the_lowest_form_eV": {"O1": 0.0, "O2": 0.02}, "neighbours_of_the_moving_ion": {"at_the_limiting_saddle": "1 Zr at 1.95 Å and 2 Sr at 2.42 Å", "nearest_other_atom_there": "O at 2.86 Å", "nearest_Zr_there_had_they_not_moved": "1.82 Å", "nearest_Zr_when_it_is_on_its_lattice_site": "2 at 2.10 Å"}, "by_the_learned_potential_alone": {"barrier_without_size_correction_eV": null, "energies_along_the_limiting_hop_without_size_correction_eV": [0.01, 0.32, 0.63, 1.0, 0.69, 0.28, 0.03], "limiting_hop_bows_by_Å": 0.4}}, "ground_state": {"method": "r²SCAN", "program": "dft", "energy_above_hull_meV_per_atom": 0, "magnetic_order": "none"}, "notes_on_the_results": {"notes": ["As the potential relaxes it in this supercell, without DFT, the vacancy is lowest at O1. It is 0.01 eV higher at O2.", "The barrier isn't corrected for the strain between the defect and its periodic copies, which is often worth 0.1 eV. The potential's correction, from a cell of 320 atoms (16.4 Å), wasn't applied, since the potential is too far from r²SCAN here. By a sum over point charges, the charge's interaction with its copies makes the barrier too high by about 0.5 eV divided by the static permittivity, which wasn't calculated.", "On the potential's vacancy and saddle, r²SCAN found forces of 0.84 eV/Å (rms). Relaxing them in r²SCAN moved atoms by up to 0.31 Å. That took 6 steps for the vacancy and 1 step for the saddle.", "Joining hops into one network in all three directions takes 0.61 eV, by a calculation that rests partly on structures which only the potential relaxed.", "The potential's own barrier has no value, since the top of a hop that may decide the barrier changes from 1.05 to 0.77 eV between supercells of 80 and 320 atoms. Taken as they stand, its energies give 1.00 eV in this supercell.", "The search follows a limited number of forms and hops, and can miss a lower path. Of 13 candidate hops, 7 were followed to a saddle."]}, "run_times": {"this_property": ["The learned potential PET-MAD, relaxations and nudged elastic bands for a vacancy's hops (79 atoms, at least 7 paths, minima and saddles relaxed again with 319 atoms): 29 min on 16 vCPUs (AMD EPYC).", "The learned potential PET-MAD, finite-difference Hessian to precondition DFT's steps, 8 runs (79 atoms): 56 to 73 s each on 4 vCPUs (Intel Xeon), summing to 8.9 min.", "r²SCAN single point, 26 runs (79 atoms, 1 k-point, charged cell): 31 to 44 s each on 4 vCPUs (AMD EPYC), summing to 15 min.", "Together these used 9.4 vCPU-hours."]}}